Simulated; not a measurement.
{"formula": "CrTi4Se8", "space_group": "R-3m", "property": "relaxed structure and formation energy", "method": {"name": "r²SCAN", "program": "dft", "known_error": "On magnetic metals in our tests, it missed measured formation enthalpies by 0.08 eV per atom and volumes by 2% on average. Its competing phases and elements may have used any of our builds. Put on one zero, their energies agreed within 0.13 meV per atom in nine of ten, but about one magnetic run in fifty ended in another state."}, "notes": ["A learned potential took the relaxation's first steps, and DFT finished it. No distortion of lower symmetry was looked for, except any that an order of spins or orbitals brings, so the crystal may be unstable against one.", "The hull is built from a list of measured and predicted phases of these elements, in the same method. Most of those were relaxed by a learned potential and then loosely by DFT, which in a few left the potential's cell as it was.", "In our tests the cohesive energies of 22 transition metals missed by 0.4 eV per atom on average, and a compound carries its elements' errors in proportion.", "The states at the Fermi level are averaged over about 0.1 eV.", "A label such as Ti1 counts that element's sites, in the structure's order.", "Without a U, r²SCAN can turn an insulating sulfide or selenide with moments into a metal, as r²SCAN did GaV₄S₈ in our tests, though most such metals had no gap in HSE06 either.", "r²SCAN can give a metal moments that are too large, or that the real one lacks, and can choose the wrong order."], "structure": {"cell": {"a": 7.179, "c": 19.136}, "sites": [["Cr", "3a", 0, 0, 0], ["Ti", "3b", 0, 0, 0.5], ["Ti", "9d", 0.5, 0, 0.5], ["Se", "6c", 0, 0, 0.2452], ["Se", "18h", 0.1674, 0.8326, 0.5807]], "relaxed_in": "r²SCAN", "before_relaxation": {"source": "a calculated one from the Alexandria database", "space_group": "R-3m", "cell": {"a": 7.129, "c": 19.132}, "sites": [["Cr", "3a", 0, 0, 0], ["Ti", "3b", 0, 0, 0.5], ["Ti", "9d", 0.5, 0, 0.5], ["Se", "6c", 0, 0, 0.2467], ["Se", "18h", 0.1665, 0.8335, 0.5821]]}}, "values": {"formation_energy_eV_per_atom": -1.206, "energy_above_hull_meV_per_atom": 50, "cohesive_energy_eV_per_atom": 4.47, "band_gap_eV": 0.0, "states_at_fermi_level_per_eV_per_atom": 0.47, "unenhanced_sommerfeld_coefficient_mJ_per_K2_per_mol_of_atoms": 1.1, "density_g_per_cm3": 5.1, "volume_Å3_per_atom": 21.9, "magnetic_order": "ferromagnetic", "kind_of_order_is_decided_in_this_method": true, "net_moment_μB_per_formula_unit": 5.74, "dimensions_of_bonding": 3, "is_polar": false, "nearest_neighbours_Å": {"Ti–Se": 2.56, "Cr–Se": 2.64}, "neighbours": {"Cr": "6 Se at 2.64 Å [CrSe₆ octahedron, angles 85 to 95°]", "Ti1": "6 Se at 2.59 Å [TiSe₆ octahedron]", "Ti2": "6 Se (2 at 2.56 and 4 at 2.58 Å) [TiSe₆ octahedron]", "Se1": "3 Ti at 2.56 Å", "Se2": "3 Ti (2 at 2.58 and 1 at 2.59 Å) and 1 Cr at 2.64 Å"}, "shortest_distances_of_other_pairs_Å": {"Ti–Ti": 3.59, "Cr–Ti": 3.8}, "lowest_mixture_of_other_formulas": [{"formula": "Ti5Se8", "space_group": "C2/m", "share_of_atoms": 0.438, "formation_energy_eV_per_atom": -1.353, "structure_is_by_analogy": true}, {"formula": "CrTiSe3", "space_group": "P2_1/m", "share_of_atoms": 0.385, "formation_energy_eV_per_atom": -1.103, "structure_is_by_analogy": true}, {"formula": "Ti13Se24", "space_group": "P-1", "share_of_atoms": 0.178, "formation_energy_eV_per_atom": -1.317, "structure_is_by_analogy": true}], "energy_above_that_mixture_meV_per_atom": 45}, "notes_on_the_results": {"notes": ["Through its 6 Se, Cr shares edges with 6 Ti, and corners with 6 Ti. Through its 6 Se, Ti1 shares edges with 6 Ti, and corners with 6 Cr. Through its 6 Se, Ti2 shares edges with 2 Cr and 6 Ti.", "The formation energy is relative to antiferromagnetic bcc Cr, ω-Ti (lower in r²SCAN than its usual form) and trigonal Se.", "The crystal lies 50 meV per atom above another structure of this formula, one from OQMD in space group C2/m. That structure has a formation energy of −1.256 eV per atom and 21.0 Å³ per atom, and is listed with 13 atoms in its primitive cell. On its own mesh of k-points, that structure's gap is zero in r²SCAN (a full calculation may find another magnetic order, and a gap that differs by about 1 eV)."]}, "run_times": {"relaxation_and_ground_state": ["The learned potential PET-OMat, first guess at the structure, which DFT may not use (13 atoms): 9 s on 4 vCPUs (Intel Xeon).", "r²SCAN single point, 4 runs (13 atoms, spin-polarised): from 33 s (4×4×4 k-mesh, light settings) to 69 s (50 k-points) on 4 vCPUs (Intel Xeon), summing to 3.4 min.", "r²SCAN single point, 14 runs (spin-polarised): from 13 s (13 atoms, 196 k-points, light settings) to 3.9 min (52 atoms, 49 k-points, light settings) on 16 vCPUs, summing to 16 min.", "r²SCAN relaxation, 4 runs (spin-polarised): from 19 s (13 atoms, 162 k-points, 2 steps) to 4.0 min (52 atoms, 49 k-points, 6 steps) on 16 vCPUs, summing to 6.4 min.", "r²SCAN single point with band energies, 2 runs (13 atoms, 7×7×7 k-mesh, spin-polarised): 10 s (bands at 3 k-points) and 17 s (bands at 101 k-points) on 16 vCPUs (AMD EPYC).", "Together these used 6.5 vCPU-hours."]}}